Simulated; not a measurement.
{"formula": "Ag2Ta4O11", "space_group": "R-3c", "property": "point defect", "of": {"defect": "Sm on Ag's site"}, "method": {"name": "HSE06 supercell at one k-point, with the atoms held where r²SCAN left them after a search in PBEsol, and corrected for its size, with the 4f electrons of Sm held in the core, as many as Sm³⁺ has", "program": "VASP 6.6.1, with our DFT code for the band gap and the permittivities, and pydefect 0.10.1 for the correction", "known_error": "This sort of defect wasn't checked systematically, but donors' levels deeper than 0.1 eV were 0.3 eV from measured ones on average, and anion vacancies' 0.5 eV; any level at which the 4f shell of Sm gains or loses an electron is missing, and so is any charge that needs one."}, "notes": ["Charges from +2 to 0 were calculated, in a supercell of 102 atoms whose images lie 10.8 Å apart. There, at one mean-value k-point, away from Γ, VASP relaxed ten defect structures with PBEsol, and then, with r²SCAN, the best at each charge that the defect held. A relaxation stops, often at its first step in the second functional, once it is predicted to gain under 4 meV more in the first or 8 meV in the second, and that gain is counted. One that runs out of steps may have up to 50 meV left. The size correction (after Kumagai and Oba) uses a static permittivity of 59 to 107 by axis.", "Only the nearest neighbours are listed, so longer bonds may be left out.", "A shallow level's depth isn't the hybrid's own, since the model takes its mass and permittivity from the study in r²SCAN. In such a compound of Ta, HSE06's gap may be too wide as well as too narrow, and the levels' depths err with it.", "The remaining notes are on the crystal's structure and ground state.", "r²SCAN puts Cu's and Ag's filled d levels too high, so such a compound's gap is typically 0.8 to 1.5 eV too narrow, and can close."], "caution": "Some of these results are doubtful; see the notes after them.", "structure": {"cell": {"a": 6.213, "c": 36.957}, "sites": [["Ag", "12c", 0, 0, 0.1707], ["Ta", "6b", 0, 0, 0], ["Ta", "18e", 0.3635, 0, 0.25], ["O", "12c", 0, 0, 0.0932], ["O", "18e", 0.752, 0, 0.25], ["O", "36f", 0.0347, 0.2768, 0.531]], "relaxed_in": "r²SCAN", "starting_structure": "a calculated one from the Materials Project"}, "values": {"host_band_gap_eV": 4.13, "stable_charges": [2, 1, 0], "further_charges_may_be_stable": true, "transition_levels": [{"charges": "+2/+1", "above_valence_band_eV": 4.13, "below_conduction_band_eV": 0.0, "kind": "shallow donor"}, {"charges": "+1/0", "above_valence_band_eV": 4.13, "below_conduction_band_eV": 0.0, "kind": "shallow donor"}]}, "ground_state": {"method": "r²SCAN", "program": "our DFT code", "energy_above_hull_meV_per_atom": 0, "magnetic_order": "none"}, "notes_on_the_results": {"notes": ["VASP then ran HSE06 on two of the defect's structures and on the perfect cell, with the atoms held. Those are the states that were stable in r²SCAN or might become so, and the hybrid hasn't tested any other charge. The valence-band top is the perfect cell's highest level, moved by r²SCAN's step from its k-point to the true top, and the gap of 4.1 eV is HSE06's by our DFT code. These values leave out spin–orbit coupling, which narrows the ground state's gap by 0.04 eV.", "As the Fermi level rises through the gap, the defect's charge goes from +2 to +1, then 0. (+2/+1) is shallow: no deeper state of its electron was found, and a hydrogen-like model with a calculated band mass of 0.51 free-electron masses binds it by under 0.01 eV. (+1/0) is shallow: no deeper state of its electron was found, and a hydrogen-like model with a calculated band mass of 0.51 free-electron masses binds it by under 0.01 eV. No negative state was found to be stable in the gap.", "Counting from the valence-band top, the study from r²SCAN's energies, in the same gap, has (+2/+1) shallow, under 0.01 eV from the conduction-band bottom by a hydrogen-like model; (+1/0) shallow, under 0.01 eV from the conduction-band bottom by a hydrogen-like model.", "At a charge of +2, it has 7 O at 2.37 to 2.54 Å, where Ag had 7 O at 2.55 to 2.86 Å.", "In HSE06 some of the charge is in a band at a charge of +1, so that state is left out.", "The 4f electrons of Sm are held in the core, so any band edge, level or trapping that they would bring is left out. No run was made at a negative charge, since the search stops where PBEsol shows no level of the defect's own for more electrons, so such a state isn't ruled out.", "These further numbers aren't settled. A state at a charge of +1 isn't counted, since some of the charge is in a band. If it is counted, then by HSE06's own states, at +2 and +1, (+2/+1) lies 0.01 eV inside the conduction band. The energy of so spread an electron depends on the cell. At its one k-point, the perfect crystal's lowest empty level lies 0.15 eV above the conduction-band bottom, and the electron gains up to 0.11 eV by exchange with itself."]}, "run_times": {"this_property": ["Our DFT code, r²SCAN single point (34 atoms, 32 k-points): 22 s on 4 vCPUs (Intel Xeon Platinum 8259CL).", "Our DFT code, HSE06 single point with band energies (34 atoms, 32 k-points, bands at 2 k-points): 96 s on 16 vCPUs (AMD EPYC).", "Our DFT code, r²SCAN single point with band energies (34 atoms, 50 k-points, bands at 4 k-points): 31 s on 4 vCPUs (Intel Xeon Platinum 8124M).", "Our DFT code, r²SCAN DFPT Γ-point phonons, permittivity and Born charges with their ground state (34 atoms, 49 k-points, further k-points of its own for the field's response): 2.8 min on 16 vCPUs (AMD EPYC).", "pydefect, finite-size charge corrections, 13 runs: 2 to 3 s each on 4 vCPUs (AMD EPYC), summing to 30 s.", "Its runs, timed or not, include those on the perfect crystal, and the semilocal search for the defect's structures."]}}